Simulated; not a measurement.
{"formula": "FeIn2TeSe3", "space_group": "P1", "property": "magnetic ordering temperature, exchange couplings and magnons", "method": {"name": "r²SCAN+rVV10 fit to collinear orders' energies, with a classical Monte Carlo", "program": "The DFT code and UppASD 6.0.2", "known_error": "On insulators in our tests, it came within a quarter of the measured ordering temperature for 8 of 17, and was mostly too high."}, "notes": ["The couplings are from the energies of collinear orders, with the relaxed crystal held. 26 runs were made, in cells of up to 28 atoms. The k-meshes have 24 to 60 points.", "The magnons are from linear spin-wave theory without anisotropy.", "The Curie–Weiss temperature is much rougher than an ordering temperature, and can have the wrong sign where couplings compete.", "A coupling's neighbours are the number of such pairs that an atom of its first site has, on average.", "With the same couplings, quantum spins S would have mean-field and Curie–Weiss temperatures (S + 1)/S times as large as these classical ones.", "For Cr, Mn, Fe and Ni, r²SCAN's couplings are about 1.2 to 2.2 times too strong (judging by Alaei et al., arXiv:2504.15764). Classical spins order too low, which partly hides that in the temperature.", "The values leave out spin–orbit coupling.", "The remaining notes are on the crystal's structure and ground state.", "Without a U, the gap in r²SCAN+rVV10 of a compound with moments on an open d shell can be several times too narrow.", "r²SCAN+rVV10 can choose the wrong magnetic order, or give one to a crystal that really has none."], "caution": "Some of these results are doubtful; see the notes after them.", "values": {"neel_temperature_K": 21, "mean_field_temperature_K": 30, "curie_weiss_temperature_K": -52, "model_keeps_the_order": true, "magnon_bandwidth_meV": 5.3, "fastest_magnon_speed_km_per_s": 4.3, "slowest_magnon_speed_km_per_s": 0.88, "mean_spins_with_what_they_induce_μB": {"Fe": 4.0}, "chief_couplings": [{"pair": "Fe–Fe", "distance_Å": 5.85, "neighbours": 2, "spins": "parallel", "J_meV": -0.54}, {"pair": "Fe–Fe", "distance_Å": 5.91, "neighbours": 2, "spins": "opposed", "J_meV": -1.67}, {"pair": "Fe–Fe", "distance_Å": 7.07, "neighbours": 2, "spins": "opposed", "J_meV": -0.6}, {"pair": "Fe–Fe", "distance_Å": 7.15, "neighbours": 2, "spins": "parallel", "J_meV": -0.47}, {"pair": "Fe–Fe", "distance_Å": 7.17, "neighbours": 2, "spins": "opposed", "J_meV": -1.04}, {"pair": "Fe–Fe", "distance_Å": 7.17, "neighbours": 2, "spins": "parallel", "J_meV": -0.4}, {"pair": "Fe–Fe", "distance_Å": 8.25, "neighbours": 2, "spins": "opposed", "J_meV": -1.34}, {"pair": "Fe–Fe", "distance_Å": 8.37, "neighbours": 2, "spins": "opposed", "J_meV": -0.66}]}, "structure": {"cell": {"a": 5.847, "b": 5.906, "c": 7.069, "alpha": 113.87, "beta": 113.42, "gamma": 90.78}, "sites": [["Fe", "1a", 0, 0, 0], ["In", "1a", 0.5098, 0.477, 0.9864], ["In", "1a", 0.7405, 0.2202, 0.4761], ["Te", "1a", 0.1338, 0.6439, 0.7159], ["Se", "1a", 0.3543, 0.3721, 0.2472], ["Se", "1a", 0.6225, 0.0757, 0.7346], ["Se", "1a", 0.9102, 0.8516, 0.2459]], "relaxed_in": "r²SCAN+rVV10", "starting_structure": "a calculated one from the Open Quantum Materials Database"}, "ground_state": {"method": "r²SCAN+rVV10", "program": "dft", "energy_above_hull_meV_per_atom": 36, "magnetic_order": "antiferromagnetic"}, "notes_on_the_results": {"notes": ["They are fitted to E = −Σ J e·e over pairs of unit vectors, so a positive J favours parallel spins. There are 8 couplings, out to 8.4 Å, which take in those of longer bonds. The fit misses the energies by 0.23 meV per spin, where those energies span 11 meV per spin. So large a misfit could hide weak couplings that matter, so the results are rough.", "All of one atom's couplings add up to: Fe +7.79 meV. In such a sum each counts as positive where it favours this order. In the model, parallel spins lie 11 meV per spin above this order, with the structure held.", "In the model this order is stable against every small turn, so no spiral, canting or other order lies lower."]}, "run_times": {"this_property": ["r²SCAN+rVV10 single point, 26 runs (spin-polarised): from 19 s (14 atoms, 48 k-points) to 1.7 min (28 atoms, 36 k-points) on 16 vCPUs (AMD EPYC), summing to 17 min.", "UppASD, classical Heisenberg Monte Carlo temperature scan with the model's ground state and spin waves (2 spins and 16 couplings per cell, supercells of some thousands of spins): 17 s on 16 vCPUs (Intel Xeon).", "Together these used 4.5 vCPU-hours."]}}